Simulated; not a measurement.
{"formula": "Cd3Bi2Br2", "space_group": "P-1", "property": "relaxed structure and formation energy", "method": {"name": "r²SCAN+rVV10", "program": "our DFT code"}, "notes": ["The values with spin–orbit coupling rest on a further run, with no atom moved. All the others leave it out. In our tests on six compounds, our DFT code and VASP differed by 0.01 eV per atom on average in the coupling's effect on the formation energy.", "The hull is built from a list of measured and predicted phases of these elements, in the same method. Most of those were relaxed by a learned potential and then loosely by DFT, which in a few left the potential's cell as it was.", "Without spin–orbit coupling, which lowers free atoms of Tl, Pb, Bi and Po, the cohesive energy is too high.", "A label such as Cd1 counts that element's sites, in the structure's order.", "The formation energy is relative to hcp Cd, rhombohedral Bi and solid Br₂.", "Our list of phases has no other structure of this formula, so none was compared.", "Its two gaps alone don't show whether spin–orbit coupling has inverted the bands.", "Without spin–orbit coupling, the gap in r²SCAN+rVV10 of a compound of Pb, Bi or Po can be far wider than the real one, as it is in PbTe and Bi₂Te₃.", "With spin–orbit coupling a gap in r²SCAN+rVV10 is usually too narrow, unless the bands are inverted, so it needn't be nearer the real one than the gap without."], "caution": "Some of these results are doubtful; see the notes after them.", "structure": {"cell": {"a": 4.657, "b": 6.827, "c": 7.767, "alpha": 72.51, "beta": 85.23, "gamma": 70.37}, "sites": [["Cd", "1a", 0, 0, 0], ["Cd", "2i", 0.1362, 0.4381, 0.7411], ["Bi", "2i", 0.4306, 0.2868, 0.0834], ["Br", "2i", 0.1437, 0.7491, 0.4303]], "relaxed_in": "r²SCAN+rVV10", "before_relaxation": {"source": "a calculated one from the Alexandria database", "space_group": "P-1", "cell": {"a": 4.435, "b": 7.097, "c": 9.162, "alpha": 73.81, "beta": 89.1, "gamma": 73.36}, "sites": [["Cd", "1a", 0, 0, 0], ["Cd", "2i", 0.2985, 0.3817, 0.6956], ["Bi", "2i", 0.3156, 0.3137, 0.0152], ["Br", "2i", 0.1406, 0.7455, 0.4548]]}}, "values": {"formation_energy_eV_per_atom": -0.345, "energy_above_hull_meV_per_atom": 104, "cohesive_energy_eV_per_atom": 2.07, "band_gap_eV": 0.59, "gap_is_direct": false, "least_direct_gap_eV": 0.78, "density_g_per_cm3": 6.85, "volume_Å3_per_atom": 31.69, "magnetic_order": "none", "formation_energy_with_spin_orbit_eV_per_atom": -0.332, "band_gap_with_spin_orbit_eV": 0.32, "least_direct_gap_with_spin_orbit_eV": 0.62, "dimensions_of_bonding": 3, "is_polar": false, "nearest_neighbours_Å": {"Cd–Br": 2.7, "Cd–Bi": 2.83}, "neighbours": {"Cd1": "4 Bi (2 at 2.88 and 2 at 3.45 Å, the nearest two 180° apart), 2 Br at 3.27 Å and 2 Cd at 3.29 Å", "Cd2": "3 Br (1 at 2.70, 1 at 2.75 and 1 at 3.47 Å), 2 Bi at 2.83 and 3.16 Å and 1 Cd at 3.29 Å", "Bi": "4 Cd at 2.83 to 3.45 Å and 1 Bi at 3.07 Å", "Br": "4 Cd (2 at 2.70 to 2.75 and 2 at 3.27 to 3.47 Å, the nearest two 89° apart)"}, "lowest_mixture_of_other_formulas": [{"formula": "CdBr2", "space_group": "P6_3mc", "share_of_atoms": 0.429, "formation_energy_eV_per_atom": -1.048, "structure_is_from": "the Materials Project"}, {"formula": "Bi", "share_of_atoms": 0.286}, {"formula": "Cd", "share_of_atoms": 0.286}], "energy_above_that_mixture_meV_per_atom": 104}, "notes_on_the_results": {"notes": ["DFT reaches this structure both by itself and after a learned potential has taken the relaxation's first steps. No distortion of lower symmetry was looked for, except any that an order of spins or orbitals brings, so the crystal may be unstable against one.", "With a gap as narrow as this crystal's, r²SCAN+rVV10 can put the wrong valley lowest, as it does in Ge.", "The crystal's relaxation moved far from the starting structure.", "Through its 2 Br, Cd1 shares corners with 6 Cd (Cd–Br–Cd 66 to 154°). Through its 3 Br, Cd2 shares edges with 2 Cd, and corners with 5 Cd (Cd–Br–Cd 66 to 154°). That count leaves out Bi.", "No moments survive from a start with parallel spins.", "The band gap is indirect, from a point near k = (−0.14, 0.29, 0.19) to the zone-boundary point k = (0.5, 0, −0.5). The least direct gap lies at a point near k = (0.17, 0.58, 0.24). Here k is in the reciprocal axes of the conventional cell."], "on_the_method": {"known_error": "On compounds with a large volume per atom in our tests, it missed measured formation enthalpies by 0.06 eV per atom and volumes by 1.7% on average. Its competing phases and elements may have used any of our builds. Put on one zero, their energies agreed within 0.13 meV per atom in nine of ten, but about one magnetic run in fifty ended in another state."}}, "run_times": {"relaxation_and_ground_state": ["The learned potential PET-MAD, first guess at the structure, which DFT may not use (7 atoms): 13 s on 4 vCPUs (AMD EPYC).", "Our DFT code, r²SCAN+rVV10 single point, 3 runs (7 atoms): from 6 s (72 k-points) to 15 s (40 k-points, spin-polarised) on 4 vCPUs (AMD EPYC), summing to 32 s.", "Our DFT code, r²SCAN+rVV10 single point, 3 runs (7 atoms): from 5 s (192 k-points) to 5 s (168 k-points) on 16 vCPUs (AMD EPYC), summing to 15 s.", "Our DFT code, r²SCAN+rVV10 relaxation, 5 runs (7 atoms): from 7 s (80 k-points, 7 steps) to 22 s (180 k-points, 16 steps) on 16 vCPUs (AMD EPYC), summing to 57 s.", "Our DFT code, r²SCAN+rVV10 single point with band energies, 3 runs (7 atoms, 112 k-points): from 4 s (bands at 45 k-points) to 6 s (bands at 287 k-points) on 16 vCPUs (AMD EPYC), summing to 15 s.", "Our DFT code, r²SCAN+rVV10 single point with band energies, 2 runs (7 atoms, 112 k-points, bands at 15 k-points): 7 to 11 s each on 4 vCPUs (AMD EPYC).", "Our DFT code, r²SCAN+rVV10+SOC single point with band energies, 2 runs (7 atoms, 72 k-points): 7 s (bands at 15 k-points) and 11 s (with a search for the band edges over many further k-points) on 16 vCPUs (AMD EPYC).", "Together these used 32 vCPU-minutes."]}}